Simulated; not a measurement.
{"formula": "B4C", "space_group": "Cm", "property": "lattice thermal conductivity", "of": {"temperature_K": 300}, "method": {"name": "the phonons' Boltzmann equation with three-phonon, four-phonon and isotope scattering, and wave-like tunnelling between branches, on forces from r²SCAN", "program": "The DFT code, phono3py 4.13 and FourPhonon 1.3, with our own scripts for the force constants", "known_error": "In our test of r²SCAN near 300 K on 44 crystals that are bonded in three dimensions, it lay typically 13% above single crystals' measured values and 50% above polycrystals', and one in ten was off by a factor of 2."}, "notes": ["The conductivity is a mean over directions, for the perfect lattice as it is at 0 K, whether or not that survives to this temperature.", "The force constants were fitted to the forces in 142 randomly displaced supercells, with Born charges found by perturbation theory with r²SCAN.", "The strongest bonds set the cubic forces' share, which says little of a loosely held atom.", "The carriers' medians are weighted by the heat that each mode carries, and that of the free path needn't be the product of the other two. These medians follow whichever modes still carry the heat, so more scattering can raise them.", "Branches are counted from the lowest at each wavevector.", "The phonons' mesh has 490 wavevectors, and a listed mode's share of the heat is that of all its equivalent wavevectors together. The modes nearest Γ also stand for the longer waves that the mesh misses, so their shares, and those of the lowest frequencies, depend on the mesh.", "The grains' walls are taken to scatter every phonon.", "Wavevectors q are in the reciprocal axes of the conventional cell.", "The remaining notes are on the crystal's structure and ground state.", "The gap in r²SCAN is typically 20 to 30% too narrow, by our tests."], "values": {"conductivity_W_per_m_K": 150, "conductivity_by_axis_W_per_m_K": {"a": 150, "b": 150, "c": 150}, "principal_conductivities_W_per_m_K": [140, 150, 170], "isotopically_pure_conductivity_W_per_m_K": 180, "conductivity_in_100_nm_grains_W_per_m_K": 39, "lattice_thermal_diffusivity_mm2_per_s": 65, "isochoric_heat_capacity_MJ_per_m3_K": 2.38, "heat_carriers": {"median_free_path_nm": 390, "median_speed_km_per_s": 8.7, "median_lifetime_ps": 39, "percent_of_heat_capacity_that_carries_half_the_heat": 0.88}, "frequency_below_which_heat_is_carried_cm-1": {"50%": 176, "90%": 306}, "percent_of_heat_by_frequency_cm-1": {"0 to 100": 18, "100 to 150": 21, "150 to 200": 23, "200 to 250": 14, "250 to 300": 13, "300 to 350": 5, "350 to 400": 1, "over 400": 5}, "percent_of_heat_by_branch": {"1": 32, "2": 37, "3": 25, "4": 1, "5": 1, "6": 0, "7 to 45": 4}, "modes_that_carry_the_most_heat": [{"branch": 2, "at": "q = (0, 1/7, 0)", "equivalent_wavevectors": 2, "frequency_cm-1": 83, "speed_km_per_s": 9.7, "lifetime_ps": 210, "percent_of_heat": 3.4}, {"branch": 1, "at": "q = (1/5, 0, 0)", "equivalent_wavevectors": 2, "frequency_cm-1": 82, "speed_km_per_s": 9.3, "lifetime_ps": 210, "percent_of_heat": 3.0}, {"branch": 2, "at": "q = (1/5, 0, 0)", "equivalent_wavevectors": 2, "frequency_cm-1": 85, "speed_km_per_s": 9.6, "lifetime_ps": 170, "percent_of_heat": 2.7}, {"branch": 1, "at": "q = (1/5, 1/7, −1/7)", "equivalent_wavevectors": 4, "frequency_cm-1": 122, "speed_km_per_s": 9.1, "lifetime_ps": 95, "percent_of_heat": 2.5}, {"branch": 2, "at": "q = (1/5, 0, −1/7)", "equivalent_wavevectors": 2, "frequency_cm-1": 90, "speed_km_per_s": 9.4, "lifetime_ps": 140, "percent_of_heat": 2.4}, {"branch": 3, "at": "q = (1/5, 0, 0)", "equivalent_wavevectors": 2, "frequency_cm-1": 121, "speed_km_per_s": 14, "lifetime_ps": 75, "percent_of_heat": 2.4}, {"branch": 3, "at": "q = (0, 1/7, 0)", "equivalent_wavevectors": 2, "frequency_cm-1": 126, "speed_km_per_s": 14, "lifetime_ps": 67, "percent_of_heat": 2.4}, {"branch": 3, "at": "q = (1/5, 1/7, 0)", "equivalent_wavevectors": 4, "frequency_cm-1": 179, "speed_km_per_s": 14, "lifetime_ps": 41, "percent_of_heat": 2.4}], "heat_capacity_weighted_anharmonic_linewidth_percent_of_frequency": 0.18, "cubic_forces_at_classical_thermal_displacements_percent_of_harmonic": 12, "four_phonon_percent_of_heat_carrying_phonons_scattering": 1, "tunnelling_percent_of_conductivity": 0}, "measured": ["Measured on B4C (rhombohedral, R-3m): thermal conductivity 27.2 W/(m K).", "Measured on B4C (R-3m): thermal conductivity 28 W/(m K) (ceramic, 293 K, dense).", "Measured on B4C (trigonal, R-3m): thermal conductivity 29 W/(m K).", "Measured on B4C (R-3m): thermal conductivity 28 W/(m K) (ceramic, 303 to 373 K).", "Measured on B4C (B4C type, R-3m): thermal conductivity 27 W/(m K).", "Measured on B4C (R-3m): thermal conductivity 29 W/(m K) (ceramic, hot pressed)."], "structure": {"cell": {"a": 8.753, "b": 5.594, "c": 5.045, "beta": 118.8}, "sites": [["B", "2a", 0, 0, 0], ["B", "2a", 0.1852, 0, 0.6568], ["B", "2a", 0.3834, 0, 0.6312], ["B", "2a", 0.6939, 0, 0.8083], ["B", "4b", 0.0249, 0.1625, 0.324], ["B", "4b", 0.1327, 0.2568, 0.1185], ["B", "4b", 0.2509, 0.2543, 0.5141], ["B", "4b", 0.3566, 0.161, 0.304], ["C", "2a", 0.1965, 0, 0.9944], ["C", "2a", 0.5729, 0, 0.9232], ["C", "2a", 0.8177, 0, 0.701]], "relaxed_in": "r²SCAN", "starting_structure": "a calculated one from the Alexandria database"}, "ground_state": {"method": "r²SCAN", "program": "dft", "energy_above_hull_meV_per_atom": 0, "magnetic_order": "none"}, "notes_on_the_results": {"notes": ["The direction of the lowest principal value lies 25° from a.", "The conductivity would be 1% higher without four-phonon scattering, and unchanged in the relaxation-time approximation.", "Our own correction for the longest sound waves, which phono3py's mesh samples poorly, gives 19% of the conductivity.", "A separate calculation of its harmonic spectrum, by frozen waves, found no imaginary mode at its own wavevectors."]}, "run_times": {"this_property": ["Drawing of randomly displaced supercells: 3 s on 4 vCPUs (Intel Xeon).", "r²SCAN single point, 132 runs: from 5 s (45 atoms, 24 k-points) to 14 s (75 atoms, 16 k-points) on 16 vCPUs, summing to 17 min.", "r²SCAN single point, 14 runs (45 atoms, 18 k-points): 9 to 39 s each on 4 vCPUs, summing to 5.6 min.", "r²SCAN DFPT permittivity and Born charges with their ground state (15 atoms, 80 k-points, 96-point k-mesh for the field's response in a reduced basis): 20 s on 16 vCPUs (AMD EPYC).", "phono3py and FourPhonon, phonon Boltzmann transport with three-phonon scattering and randomly sampled four-phonon processes, after a fit of force constants to given forces (15 atoms, 490 three-phonon q-points): 9.2 min on 16 vCPUs (Intel Xeon).", "Together these used 7.4 vCPU-hours."]}}